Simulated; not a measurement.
{"formula": "In4Se3", "space_group": "Pnnm", "property": "band gap", "method": {"name": "HSE06, without phonons or spin–orbit coupling, but for the values that name the coupling", "program": "dft"}, "notes": ["HSE06's band edges were sought on its k-mesh, at points where the ground state's bands lie at or near their edges, and where its own levels pointed to a narrower gap. So a place that symmetry doesn't fix is usually taken from those bands, and is only rough.", "Coordinates of k are in the reciprocal axes of the conventional cell."], "values": {"band_gap_eV": 0.6, "gap_type": "indirect, but nearly direct", "valence_top_at": "Γ", "conduction_bottom_at": "near k = (0, 0.07, 0)", "least_direct_gap_eV": 0.62, "least_direct_gap_at": "Γ", "band_gap_with_spin_orbit_eV": 0.6}, "measured": ["The measured band gap is about 0.65 eV, at 295 K, by scanning tunnelling spectroscopy, on a cleaved single crystal, taken here to be of the form with space group Pnnm (Galiy et al., Journal of Nano- and Electronic Physics, 2018).", "A measured gap includes the effects of vibrations and of spin–orbit coupling, which usually narrow it, and an optical one is lower again by the exciton's binding. Where the gap is indirect, a value that isn't said to be direct or indirect may be the lowest direct gap.", "Measured: band gap 0.65 eV (approximate).", "Measured: band gap 0.65 eV.", "Measured: band gap 0.64 eV (orthorhombic, direct)."], "structure": {"cell": {"a": 12.369, "b": 15.302, "c": 4.099}, "sites": [["In", "4g", 0.0251, 0.1865, 0], ["In", "4g", 0.1048, 0.4253, 0], ["In", "4g", 0.1434, 0.0327, 0], ["In", "4g", 0.1607, 0.7099, 0], ["Se", "4g", 0.3432, 0.4241, 0], ["Se", "4g", 0.3484, 0.0957, 0], ["Se", "4g", 0.3609, 0.7704, 0]], "relaxed_in": "r²SCAN+rVV10", "starting_structure": "a calculated one from the Materials Project"}, "ground_state": {"method": "r²SCAN+rVV10", "program": "dft", "energy_above_hull_meV_per_atom": 9, "band_gap_eV": 0.41, "magnetic_order": "none"}, "notes_on_the_results": {"notes": ["At their nearest, the two edges' k-points lie 0.03 Å⁻¹ apart.", "Spin–orbit coupling doesn't change the gap in r²SCAN on this structure, and so is taken not to change HSE06's."], "on_the_method": {"known_error": "In our tests on 27 semiconductors to which it gave under 1 eV, HSE06 missed the measured gap by 0.2 eV on average."}}, "run_times": {"this_property": ["HSE06 single point with band energies (28 atoms, 12 k-points, bands at 3 k-points): 34 s on 32 vCPUs (AMD EPYC).", "r²SCAN single point (28 atoms, 12 k-points): 23 s on 4 vCPUs (AMD EPYC).", "r²SCAN single point (28 atoms, 60 k-points): 19 s on 16 vCPUs (AMD EPYC).", "r²SCAN single point with band energies, 4 runs (28 atoms, 32 k-points): from 16 s (bands at 7 k-points) to 42 s (bands at 70 k-points) on 16 vCPUs (AMD EPYC), summing to 95 s.", "r²SCAN+SOC single point with band energies (28 atoms, 24 k-points, with a search for the band edges over many further k-points): 82 s on 16 vCPUs (AMD EPYC).", "Together these used 72 vCPU-minutes.", "Of these, the runs added for a study of the band edges with spin–orbit coupling (methods run: r²SCAN, r²SCAN+SOC) used 54 vCPU-minutes.", "A calculation may also rest on runs that weren't added for it."]}}